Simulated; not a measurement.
{"formula": "Pd2GeO6", "space_group": "Pnnm", "property": "effective masses", "method": {"name": "r²SCAN without spin–orbit coupling or phonons, as the bare bands' conductivity masses, averaged over each edge's carriers at 300 K", "program": "The DFT code and BoltzTraP2 26.3.1"}, "notes": ["A carrier's mass is the harmonic mean over directions.", "The distance to the next band is the least at one k-point, among the states within 0.1 eV of the edge.", "Coordinates of k are in the reciprocal axes of the conventional cell."], "caution": "Some of these results are doubtful; see the notes after them.", "structure": {"cell": {"a": 4.321, "b": 5.057, "c": 8.546}, "sites": [["Pd", "4e", 0, 0, 0.1779], ["Ge", "2c", 0, 0.5, 0], ["O", "4g", 0.2214, 0.1767, 0], ["O", "8h", 0.2482, 0.6688, 0.1539]], "relaxed_in": "r²SCAN", "starting_structure": "a calculated one from the Open Quantum Materials Database"}, "values": {"electron_mass_mₑ": 0.98, "electron_masses_by_direction_mₑ": {"along b": 0.58, "along c": 0.89, "along a": 4.6}, "electron_density_of_states_mass_mₑ": 2.5, "effective_density_of_conduction_states_at_300_K_per_cm3": 1e+20, "conduction_bottom_at": "near k = (0, 0.28, 0)", "distance_to_the_next_conduction_band_eV": 0.69, "hole_mass_mₑ": 2.7, "hole_masses_by_direction_mₑ": {"along b": 2.1, "along c": 3.0, "along a": 3.4}, "hole_density_of_states_mass_mₑ": 6.3, "effective_density_of_valence_states_at_300_K_per_cm3": 3.9e+20, "valence_top_at": "zone-boundary point k = (0, 0.5, 0.5)", "distance_to_the_next_valence_band_eV": 0.0}, "ground_state": {"method": "r²SCAN", "program": "dft", "energy_above_hull_meV_per_atom": 47, "magnetic_order": "none"}, "notes_on_the_results": {"notes": ["Two bands meet at the valence top, to within 5 meV.", "The gap of these bands, 0.53 eV, is well under HSE06's with spin–orbit coupling, 1.79, so their edges may be other states than the real ones, or have other shapes.", "The remaining notes are on the crystal's structure and ground state.", "In our tests on compounds of Rh, Ir, Pd, Pt or Au with oxygen or a halogen, so narrow a gap in r²SCAN was typically 45 to 65% narrower than HSE06's, which may itself be too wide."], "on_the_method": {"known_error": "These bands' gap is far from HSE06's, which our tests don't cover, and a light band's mass can then be off by a factor of two or more."}}, "run_times": {"this_property": ["r²SCAN single point with band energies, 5 runs (18 atoms, 120 k-points): from 9 s (bands at 60 k-points) to 18 s (bands at 320 k-points) on 16 vCPUs (AMD EPYC), summing to 66 s.", "r²SCAN single point with band energies, 2 runs (18 atoms, 120 k-points): 13 s (bands at 9 k-points) and 13 s (bands at 1 k-point) on 4 vCPUs (AMD EPYC).", "BoltzTraP2, band interpolation and Boltzmann transport (18 atoms, 6 bands, 564 irreducible k-points): 24 s on 4 vCPUs (AMD EPYC).", "Together these used 21 vCPU-minutes."]}}